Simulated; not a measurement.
{"formula": "CuF2", "space_group": "P2_1/c", "property": "relaxed structure and ground state", "method": {"name": "AM05", "program": "VASP 6.6.1", "in_general": "The crystal is relaxed with density functional theory in VASP, a plane-wave PAW code, using AM05, a GGA functional, with spin. DFT starts from a learned potential's guess (PET-MAD or PET-OMat) where that lies near the starting structure, and from the starting structure too where the guess goes far. A few collinear magnetic orders are tried wherever a moment survives, and the relaxation keeps the starting symmetry unless such an order lowers it. All this is at 0 K, for perfectly ordered crystals, without zero-point energy, spin–orbit coupling, a Hubbard U or long-range dispersion forces. VASP gives the energies, forces and stresses, and our own optimiser moves the atoms and the cell, with the stress corrected for the finite cutoff."}, "values": {"volume_Å3_per_atom": 11.81, "density_g_per_cm3": 4.76, "band_gap_eV": 0.47, "least_direct_gap_eV": 0.66, "magnetic_order": "antiferromagnetic", "net_spin_moment_μB_per_formula_unit": 0.0, "largest_atomic_spin_moment_μB": 0.56}, "structure": {"cell": {"a": 3.354, "b": 4.578, "c": 5.304, "beta": 119.57}, "sites": [["Cu", "2a", 0, 0, 0], ["F", "4e", 0.2388, 0.2041, 0.7902]], "relaxed_in": "AM05", "starting_structure": "a measured one from the Crystallography Open Database", "before_relaxation": {"space_group": "P2_1/c", "cell": {"a": 3.309, "b": 4.569, "c": 5.362, "beta": 121.11}, "sites": [["Cu", "2a", 0, 0, 0], ["F", "4e", 0.2558, 0.2032, 0.7951]]}}, "measured": ["Measured at an unlisted temperature: a = 3.309 Å, b = 4.569 Å, c = 5.362 Å and β = 121.11° (Fischer et al., Journal of Physics and Chemistry of Solids 35, 1683, 1974; COD 1533167). The relaxed volume is 2.0% larger. In the measured cell, the relaxed fractional coordinates put every atom within 0.05 Å of its measured place."], "notes_on_the_results": {"notes": ["Relaxed CuF₂: space group P2_1/c, 6 atoms in the primitive cell, 11.81 Å³ per atom, 4.76 g/cm³", "Neighbours: Cu has 6 F (4 at 1.91 and 2 at 2.41 Å) [CuF₆ octahedron, uneven bonds, angles 79 to 101°]. F has 3 Cu (2 at 1.91 and 1 at 2.41 Å, the nearest two 134° apart). The shortest Cu–Cu distance is 3.35 Å.", "The strongest bonds, judged by their lengths, form a three-dimensional network, which would be layers without the Cu–F bonds of 2.41 Å or more.", "Elemental F couldn't be calculated in AM05, so there is no formation energy.", "Magnetism: antiferromagnetic, with no net moment. Spins are opposed in all of the Cu–Cu pairs at 3.35 Å and in all at 3.50 Å. The spins form alternating (1 0 −2) layers, 2.5 Å apart. The moments within atomic spheres, whose radii are about 0.4 of each atom's shortest bond and so grow with it, are Cu ±0.56 μB.", "This is the lowest state found from 23 collinear starts. On one structure close to the final one, rougher runs with fewer k-points give the states these energies in meV per Cu, by the share of Cu–Cu pairs that are opposed: this order (all at 3.35 Å and all at 3.50 Å), −54; none at 3.35 Å and all at 3.50 Å, −46; none at 3.35 Å and half at 3.50 Å, −26; all at 3.35 Å and half at 3.50 Å, −18.1; parallel, 0. With each relaxed and with the full k-points, this state lies 26 meV per Cu below parallel spins. This state was relaxed from the starting structure, and keeps the unequal bonds that the first relaxation evened out. A crystal that is written with even bonds isn't searched for it. The list leaves out further states, from +6.5 up. In the list, the states at −26, −18.1 and 0 are metals.", "Band gap (AM05): 0.47 eV, indirect. The least direct gap is 0.66 eV. That is in the zone of the magnetic cell, which is twice as large as the crystal's primitive cell and folds its bands."]}, "run_times": {"this_calculation": ["VASP, AM05 single point, 28 runs (light settings): from 13 s (6 atoms, 180 k-points, spin-polarised) to 36 min (12 atoms, 96 k-points, spin-polarised) on 16 vCPUs, summing to 2.3 h.", "VASP, AM05 single point, 5 runs (24 atoms, spin-polarised): from 3.4 min (48 k-points, light settings) to 16 min (60 k-points, light settings) on 32 vCPUs, summing to 59 min.", "The learned potential PET-OMat, finite-difference Hessian to precondition DFT's relaxation, 17 runs: from 7 s (6 atoms) to 16 s (12 atoms) on 4 vCPUs, summing to 3.4 min.", "VASP, AM05 relaxation, 16 runs: from 1.7 min (6 atoms, 280 k-points, 4 steps) to 30 min (12 atoms, 150 k-points, spin-polarised, 14 steps) on 16 vCPUs, summing to 2.0 h.", "VASP, AM05 relaxation, 2 runs (24 atoms, 80 k-points, spin-polarised): 9.0 min (3 steps) and 45 min (11 steps) on 32 vCPUs (AMD EPYC).", "VASP, AM05 single point with band energies (12 atoms, 150 k-points, bands at 292 k-points, spin-polarised): 5.5 min on 16 vCPUs (AMD EPYC).", "Together these used 129 vCPU-hours."]}}